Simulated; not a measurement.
{"formula": "Sr3Sc2O6", "space_group": "I4/mmm", "property": "shifts of the vibrations at Γ with pressure", "method": {"name": "harmonic modes at Γ, from force constants by perturbation theory in r²SCAN, in cells with 2% less and more volume, with the shape and atoms relaxed", "program": "The DFT code, with our own scripts for the modes and their slopes", "known_error": "In our tests on 14 insulators without moments, half of 62 measured slopes, all under 10 cm⁻¹ per GPa, were met within 0.4, and nine in ten within 1.1."}, "notes": ["A Grüneisen parameter is −d ln ν/d ln V, and a slope is that times the frequency over the bulk modulus, both at zero pressure and 0 K.", "In our tests, two codes' Grüneisen parameters differed by up to 0.15 for lines above 170 cm⁻¹, and mostly by up to 0.4 for those from 90 to 150, and none under 90 was compared. For a line near 90 cm⁻¹ that pressure softens fast, they were −5.9 and −4.4.", "Polar modes are taken at their transverse frequencies.", "Wavevectors q are in the reciprocal axes of the conventional cell.", "The remaining notes are on the crystal's structure and ground state.", "The gap in r²SCAN is typically 20 to 30% too narrow, by our tests."], "caution": "Some of these results are doubtful; see the notes after them.", "values": {"highest_mode_slope_cm-1_per_GPa": 4.7, "highest_mode_gruneisen_parameter": 0.78, "least_gruneisen_parameter_of_modes_from_50_cm-1": 0.39, "modes": [{"frequency_cm-1": 69, "symmetry": "Eg", "allowed_in": "Raman", "gruneisen_parameter": 3.8, "slope_cm-1_per_GPa": 2.3, "kinetic_energy_and_motion": "Sr 89%"}, {"frequency_cm-1": 80, "symmetry": "Eu", "allowed_in": "infrared", "gruneisen_parameter": 4.3, "slope_cm-1_per_GPa": 3.0, "kinetic_energy_and_motion": "Sr 67%, O 30%"}, {"frequency_cm-1": 130, "symmetry": "Eg", "allowed_in": "Raman", "gruneisen_parameter": 2.4, "slope_cm-1_per_GPa": 2.8, "kinetic_energy_and_motion": "O 64%, Sc 34%"}, {"frequency_cm-1": 139, "symmetry": "Eu", "allowed_in": "infrared", "gruneisen_parameter": 1.1, "slope_cm-1_per_GPa": 1.4, "kinetic_energy_and_motion": "Sr 52%, O 46%"}, {"frequency_cm-1": 157, "symmetry": "A2u", "allowed_in": "infrared", "gruneisen_parameter": 2.7, "slope_cm-1_per_GPa": 3.8, "kinetic_energy_and_motion": "Sr 57%, O 32%"}, {"frequency_cm-1": 173, "symmetry": "B2u", "allowed_in": "neither Raman nor infrared", "gruneisen_parameter": 2.09, "slope_cm-1_per_GPa": 3.2, "kinetic_energy_and_motion": "O 100%"}, {"frequency_cm-1": 182, "symmetry": "A1g", "allowed_in": "Raman", "gruneisen_parameter": 1.68, "slope_cm-1_per_GPa": 2.7, "kinetic_energy_and_motion": "Sr 98%"}, {"frequency_cm-1": 196, "symmetry": "A2u", "allowed_in": "infrared", "gruneisen_parameter": 2.2, "slope_cm-1_per_GPa": 3.8, "kinetic_energy_and_motion": "Sr 78%"}, {"frequency_cm-1": 205, "symmetry": "A1g", "allowed_in": "Raman", "gruneisen_parameter": 1.72, "slope_cm-1_per_GPa": 3.1, "kinetic_energy_and_motion": "Sc 62%, O 36%"}, {"frequency_cm-1": 215, "symmetry": "Eu", "allowed_in": "infrared", "gruneisen_parameter": 1.63, "slope_cm-1_per_GPa": 3.1, "kinetic_energy_and_motion": "O 59%, Sr 21%, Sc 20%"}, {"frequency_cm-1": 232, "symmetry": "Eg", "allowed_in": "Raman", "gruneisen_parameter": 0.69, "slope_cm-1_per_GPa": 1.4, "kinetic_energy_and_motion": "O 83%"}, {"frequency_cm-1": 253, "symmetry": "B1g", "allowed_in": "Raman", "gruneisen_parameter": 1.73, "slope_cm-1_per_GPa": 3.9, "kinetic_energy_and_motion": "O 100%"}, {"frequency_cm-1": 314, "symmetry": "Eu", "allowed_in": "infrared", "gruneisen_parameter": 1.0, "slope_cm-1_per_GPa": 2.8, "kinetic_energy_and_motion": "O 54%, Sc 45%"}, {"frequency_cm-1": 320, "symmetry": "Eg", "allowed_in": "Raman", "gruneisen_parameter": 1.09, "slope_cm-1_per_GPa": 3.1, "kinetic_energy_and_motion": "O 58%, Sc 41%"}, {"frequency_cm-1": 400, "symmetry": "A2u", "allowed_in": "infrared", "gruneisen_parameter": 0.39, "slope_cm-1_per_GPa": 1.4, "kinetic_energy_and_motion": "Sc 48%, O 48%"}, {"frequency_cm-1": 440, "symmetry": "A1g", "allowed_in": "Raman", "gruneisen_parameter": 0.68, "slope_cm-1_per_GPa": 2.6, "kinetic_energy_and_motion": "O 87%"}, {"frequency_cm-1": 528, "symmetry": "Eg", "allowed_in": "Raman", "gruneisen_parameter": 1.94, "slope_cm-1_per_GPa": 9.1, "kinetic_energy_and_motion": "O 90%; stretches Sc–O"}, {"frequency_cm-1": 532, "symmetry": "Eu", "allowed_in": "infrared", "gruneisen_parameter": 1.92, "slope_cm-1_per_GPa": 9.1, "kinetic_energy_and_motion": "O 90%; stretches Sc–O"}, {"frequency_cm-1": 643, "symmetry": "A2u", "allowed_in": "infrared", "gruneisen_parameter": 0.98, "slope_cm-1_per_GPa": 5.6, "kinetic_energy_and_motion": "O 86%; stretches Sc–O"}, {"frequency_cm-1": 681, "symmetry": "A1g", "allowed_in": "Raman", "gruneisen_parameter": 0.78, "slope_cm-1_per_GPa": 4.7, "kinetic_energy_and_motion": "O 77%, Sc 23%; stretches Sc–O"}], "bulk_modulus_GPa": 113, "percent_change_of_axes_for_1_percent_of_volume": {"a": 0.31, "c": 0.39}}, "structure": {"cell": {"a": 4.056, "c": 20.066}, "sites": [["Sr", "2a", 0, 0, 0], ["Sr", "4e", 0, 0, 0.1811], ["Sc", "4e", 0, 0, 0.3986], ["O", "4e", 0, 0, 0.3013], ["O", "8g", 0, 0.5, 0.0826]], "relaxed_in": "r²SCAN", "starting_structure": "a calculated one, made by putting other elements into a structure from the Materials Project or the Crystallography Open Database and relaxing it with the learned potential PET-OMat"}, "ground_state": {"method": "r²SCAN", "program": "dft", "energy_above_hull_meV_per_atom": 35, "magnetic_order": "none"}, "notes_on_the_results": {"notes": ["Its harmonic spectrum, by frozen waves, has a mode of 70i cm⁻¹ at q = (1/2, 1/2, 0), so the crystal may distort at 0 K, and all of this is for the undistorted structure."]}, "run_times": {"this_property": ["r²SCAN relaxation in a fixed cell, 5 runs (11 atoms, 243 k-points): from 5 s (2 steps) to 7 s (3 steps) on 16 vCPUs, summing to 31 s.", "r²SCAN DFPT Γ-point phonons with their ground state, 3 runs (11 atoms, 64 k-points): 13 to 15 s each on 16 vCPUs (AMD EPYC), summing to 41 s.", "Together these used 19 vCPU-minutes."]}}